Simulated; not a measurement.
{"formula": "Co3Al2Si3O12", "space_group": "Ia-3d", "property": "relaxed structure and ground state", "method": {"name": "r²SCAN+rVV10", "program": "dft", "in_general": "The crystal is relaxed with density functional theory in a plane-wave PAW code, using r²SCAN+rVV10, with spin. That is r²SCAN, a meta-GGA functional, with the nonlocal rVV10 term for dispersion forces. DFT starts from a learned potential's guess (PET-MAD or PET-OMat) where that lies near the starting structure, and from the starting structure too where the guess goes far. A few collinear magnetic orders are tried wherever a moment survives, and the relaxation keeps the starting symmetry unless such an order lowers it. All this is at 0 K, for perfectly ordered crystals, without zero-point energy, spin–orbit coupling or a Hubbard U."}, "values": {"volume_Å3_per_atom": 9.28, "density_g_per_cm3": 4.54, "formation_energy_eV_per_atom": -2.566, "cohesive_energy_eV_per_atom": 6.12, "band_gap_eV": 2.3, "least_direct_gap_eV": 2.3, "magnetic_order": "antiferromagnetic", "net_spin_moment_μB_per_formula_unit": 0.0, "largest_atomic_spin_moment_μB": 2.63}, "structure": {"cell": {"a": 11.408}, "sites": [["Co", "24c", 0.125, 0, 0.25], ["Al", "16a", 0, 0, 0], ["Si", "24d", 0.375, 0, 0.25], ["O", "96h", 0.0338, 0.0524, 0.6528]], "relaxed_in": "r²SCAN+rVV10", "starting_structure": "a measured one from the Crystallography Open Database", "before_relaxation": {"space_group": "Ia-3d", "cell": {"a": 11.46}, "sites": [["Co", "24c", 0.125, 0, 0.25], ["Al", "16a", 0, 0, 0], ["Si", "24d", 0.375, 0, 0.25], ["O", "96h", 0.0336, 0.0512, 0.6529]]}}, "measured": ["Measured at an unlisted temperature: a = 11.460 Å (Ross et al., American Mineralogist 81, 61, 1996; COD 9001715). The relaxed volume is 1.4% smaller. In the measured cell, the relaxed fractional coordinates put every atom within 0.02 Å of its measured place."], "notes_on_the_results": {"notes": ["Relaxed Co₃Al₂Si₃O₁₂: space group Ia-3d, 80 atoms in the primitive cell, 9.28 Å³ per atom, 4.54 g/cm³", "Neighbours: Co has 8 O (4 at 2.21 and 4 at 2.31 Å). Al has 6 O at 1.88 Å [AlO₆ octahedron]. Si has 4 O at 1.63 Å [SiO₄ tetrahedron, angles 101 to 114°]. O has 1 Si at 1.63 Å, 1 Al at 1.88 Å (Si–O–Al 130°) and 2 Co at 2.21 and 2.31 Å. The shortest Co–Si distance is 2.85 Å, Co–Al 3.19 Å, Al–Si 3.19 Å, Co–Co 3.49 Å and Si–Si 3.49 Å.", "Formation energy: −2.566 eV per atom, from ferromagnetic fcc Co (space group Fm-3m, lower in r²SCAN+rVV10 than its usual form), fcc Al (space group Fm-3m), Si (space group Fd-3m) and O₂ molecules.", "Magnetism: antiferromagnetic, with no net moment. Spins are parallel out to 3.49 Å, and opposed in all of the Co–Co pairs at 5.34 Å and in all at 5.70 Å. The moments within atomic spheres, whose radii are about 0.4 of each atom's shortest bond and so grow with it, are Co ±2.63, O ±0.05 μB.", "This is the lowest state found from 22 collinear starts. On the structure relaxed from parallel spins, rougher runs with fewer k-points give the states these energies in meV per Co, by the share of Co–Co pairs that are opposed: this order (none at 3.49 Å, all at 5.34 Å and half at 6.38 Å), −2.5; parallel, 0; 1/4 at 3.49 Å, half at 5.34 Å and half at 6.38 Å, 0.0; 1/3 at 3.49 Å, 2/3 at 5.34 Å and half at 6.38 Å, +0.1. With the full k-points, and relaxed only where that promised a gain, this state lies 2.5 meV per Co below parallel spins. Relaxing this order promised next to no gain, so its structure is the one to which the parallel start relaxed. The list leaves out further states, from +0.1 up.", "Band gap (r²SCAN+rVV10): 2.30 eV, direct, at H."]}, "run_times": {"this_calculation": ["The learned potential PET-OMat, first guess at the structure, which DFT may not use (80 atoms): 12 s on 4 vCPUs (Intel Xeon).", "r²SCAN+rVV10 single point, 25 runs (spin-polarised): from 10 s (80 atoms, 2×2×2 k-mesh, light settings) to 88 s (80 atoms, 4×4×4 k-mesh) on 16 vCPUs, summing to 9.5 min.", "r²SCAN+rVV10 single point (80 atoms, 2×2×2 k-mesh, light settings): 24 s on 4 vCPUs (Intel Xeon).", "r²SCAN+rVV10 relaxation (80 atoms, 3×3×3 k-mesh, spin-polarised, 6 steps): 36 s on 16 vCPUs (AMD EPYC).", "r²SCAN+rVV10 single point with band energies, 3 runs (80 atoms, 4×4×4 k-mesh, spin-polarised): from 97 s (bands at 22 k-points) to 3.0 min (bands at 11 k-points) on 16 vCPUs, summing to 6.7 min.", "Together these used 4.5 vCPU-hours."]}}